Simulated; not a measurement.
{"formula": "Ti2CoGe2", "space_group": "C2/m", "property": "optical response and colour of a metal", "method": {"name": "r²SCAN", "program": "dft", "known_error": "In our tests on 21 metals, its reflectance near 633 nm missed the measured one by 4 percentage points in the median, but by 19 to 28 in copper, TiN and AuAl₂, and in an earlier test by 38 in VN."}, "notes": ["The spectrum is that of independent particles, without local fields or spin–orbit coupling. The free electrons' damping isn't calculated, but taken as 0.1 eV. The transitions between bands are smeared by 0.1 eV, and their lifetimes, which would smooth peaks and dips, are left out.", "A reflectance is a flat surface's at normal incidence, and the colour is that of its mirror reflection in daylight. They and ε are means over polarisations. The film is free-standing and has that mean ε, and the sunlight is AM1.5G. The sphere is far smaller than the wavelength, and a value for a range is a mean over photon energy.", "The lowest plasmon is taken as the first energy at which ε₁ rises through zero with an ε₂ under 2, or under 5 if that zero is sharp. The strongest peak of energy loss can lie far higher. Over 8 eV ε₁ often grazes zero, so the plasmon can be many eV wide, and another zero could have counted. Its energy hasn't been tested against measurement.", "The remaining notes are on the crystal's structure and ground state.", "r²SCAN puts the magnetic metals Cr, Fe and Co too low in energy beside many of their compounds, so one that has been made can seem unstable, most of all where that element is among its competing phases."], "structure": {"cell": {"a": 9.375, "b": 3.794, "c": 9.205, "beta": 116.26}, "sites": [["Ti", "4i", 0.0073, 0, 0.1731], ["Ti", "4i", 0.1806, 0, 0.6162], ["Co", "4i", 0.2859, 0, 0.1729], ["Ge", "4i", 0.3481, 0, 0.9456], ["Ge", "4i", 0.4591, 0, 0.616]], "relaxed_in": "r²SCAN", "starting_structure": "a guess, made by putting other elements into a structure that a learned potential had relaxed, and scaling its cell"}, "values": {"unscreened_plasma_energy_of_free_electrons_eV": 2.7, "least_unscreened_plasma_energy_over_polarisations_eV": 2.03, "polarisation_of_plasmon_and_onset": "in the direction in which the crystal conducts best", "lowest_plasmon_eV": 18.44, "interband_onset_eV": null, "reflectance_percent": {"450 nm": 47, "550 nm": 51, "633 nm": 53, "650 nm": 54}, "permittivity_at_633_nm": {"ε1": 2.3, "ε2": 20}, "interband_ε2": {"0.5 eV": 50, "0.75 eV": 48, "1 eV": 32, "1.25 eV": 28, "1.5 eV": 26, "2 eV": 20, "3 eV": 15, "5 eV": 11}, "colour_CIELAB": {"L*": 77, "a*": 0, "b*": 3, "C*": 3}, "sunlight_absorbed_by_an_opaque_piece_percent": 45, "daylight_through_a_10_nm_film_percent": 23, "width_of_hyperbolic_range_eV": 0.0, "absorption_of_a_small_sphere_in_water_um2_per_um3": {"400 to 700 nm": 14, "700 to 1350 nm": 4.7}, "mean_interband_ε2_from_800_to_2500_nm": 36}, "ground_state": {"method": "r²SCAN", "program": "dft", "energy_above_hull_meV_per_atom": 72, "magnetic_order": "none"}, "notes_on_the_results": {"notes": ["The free electrons' plasma energy is 2.70 eV (3.0 at 16° from a, 2.9 along b and 2.0 at 43° from c). The plasmon is given for light polarised in the direction in which the crystal conducts best. That polarisation's ε₁ first rises through zero at 0.47 eV, but with an ε₂ of 59 that is too damped to count as a plasmon. The lowest zero that is sharp, or has little loss, is the plasmon at 18.44 eV.", "For light polarised in the direction in which the crystal conducts best, the ε₂ of the transitions between bands is already over 1 at 0.3 eV, the lowest energy that is looked at, so no onset is given. A clear window, in which it stays under 1 just above the plasmon, is looked for only where the plasmon lies under 5 eV.", "At 633 nm, by axis, ε is −0.96 + 21i along a, 0.79 + 19i along b and 7.1 + 21i perpendicular to the ab plane. Depending on the polarisation, the reflectance runs from 51 to 55%, a contrast of 5 points by the unrounded values.", "The absorption of a small sphere of it in water has no strong, clear peak between 0.5 and 5 eV, but rises to 40 μm² per μm³ by 5 eV. The sphere's plasmon needs ε₁ near −3.5 and a small ε₂.", "From 5.11 eV to 6.25 eV, ε₁ is negative for one polarisation and positive for another, and that is the widest of several such stretches. But to count as hyperbolic it has to be larger in size than ε₂ in both, and no such range is 0.05 eV wide. Within that stretch it comes nearest at 5.23 eV, where ε is −1.2 + 12i along b and 1.1 + 11i along a."]}, "run_times": {"this_property": ["r²SCAN single point with independent-particle optics (10 atoms, 480 k-points, 240-point k-mesh for the optics, 146 bands, k·p interpolation between the k-points): 57 s on 16 vCPUs (AMD EPYC)."]}}